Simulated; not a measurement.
{"formula": "RaNp2F11", "space_group": "Ibam", "property": "magnetic ground state among collinear orders", "method": {"name": "r²SCAN+U (U = 1 eV on Np)", "program": "dft", "known_error": "Our tests don't give its error for the magnetic order of a compound of Np or Pu, and it can choose the wrong order, or give one to a crystal that really has none."}, "notes": ["The moments are spins alone, and a site's is that within a sphere whose radius is about 0.4 of its atom's shortest bond.", "The values with spin–orbit coupling rest on a further run, with no atom moved and the spins started along c. All the others leave it out. A small change in an actinide's spin doesn't show that the coupling matters little.", "The polarisation is averaged over about 0.1 eV.", "Nearly all the compounds of Ra from which the hull is built are copies of like elements' compounds, so a missing competing phase is likelier than usual.", "The moments on neptunium are the spins alone, without the orbital moment, which opposes the spin and is usually as large or larger. The real moments on neptunium, and their order, may be quite different, or they may vanish."], "caution": "Some of these results are doubtful; see the notes after them.", "structure": {"cell": {"a": 8.466, "b": 10.783, "c": 12.611}, "sites": [["Ra", "4a", 0, 0, 0.25], ["Np", "8j", 0.1422, 0.321, 0], ["F", "4d", 0.5, 0, 0], ["F", "8j", 0.1355, 0.7164, 0], ["F", "16k", 0.0901, 0.197, 0.125], ["F", "16k", 0.2423, 0.0748, 0.3815]], "relaxed_in": "r²SCAN+U (U = 1 eV on Np)", "starting_structure": "a guess, made by putting other elements into another crystal's structure, with its cell estimated from like compounds, by learned potentials and a fit to DFT's volumes"}, "values": {"magnetic_order": "ferromagnetic", "kind_of_order_is_decided_in_this_method": false, "net_moment_μB_per_formula_unit": 5.0, "magnetisation_T": 0.2, "site_moments_μB": {"Np": 2.17}, "spin_polarisation_at_fermi_level_percent": 100, "whole_band_gap_of_the_insulating_spin_eV": 4.74, "with_spin_orbit": {"sizes_of_spin_moments_μB": {"Np": 2.04}, "net_spin_moment_μB_per_formula_unit": 4.73}, "without_it_on_the_same_k_points": {"sizes_of_spin_moments_μB": {"Np": 2.17}, "net_spin_moment_μB_per_formula_unit": 5.0}, "list_of_orders": [{"order": "spins opposed in all of the Np–Np pairs at 4.50 Å, none at 4.55 Å, half at 6.75 Å and none at 7.39 Å", "energy_meV_per_magnetic_atom": -0.1}, {"order": "parallel spins", "energy_meV_per_magnetic_atom": 0}, {"order": "spins opposed in none of the Np–Np pairs at 4.50 Å, none at 4.55 Å, all at 6.75 Å and all at 7.39 Å", "energy_meV_per_magnetic_atom": 0.1}, {"order": "spins opposed in all of the Np–Np pairs at 4.50 Å, none at 4.55 Å, half at 6.75 Å and all at 7.39 Å", "energy_meV_per_magnetic_atom": 0.2}, {"order": "spins opposed in all of the Np–Np pairs at 4.50 Å, all at 4.55 Å, half at 6.75 Å and all at 7.39 Å", "energy_meV_per_magnetic_atom": 4.2}]}, "ground_state": {"method": "r²SCAN+U", "program": "dft", "energy_above_hull_meV_per_atom": 0}, "notes_on_the_results": {"notes": ["By their coarse meshes of k-points, the list's energies can be several meV off.", "The magnetic order is undecided, since the lowest states are too close to rank with confidence. One of them has opposed spins and no net moment, and the values are for another. The pairs that F bridges at over 140° are Np–F–Np at 4.50 Å (159°) and 4.55 Å (180°).", "This is the lowest state found from ten collinear starts. The list's distances and energies, per Np, are from rougher runs with fewer k-points, on the structure relaxed from parallel spins. With the full k-points, and relaxed only where that promised a gain, the best other state lies within 0.1 meV per Np of it. The list leaves out further states, from +2.1 up.", "The electrons with a U may settle in several states, and this is the lowest that a search found in this cell.", "The ground state's Fermi level lies less than 0.1 eV above a gap of about 0.7 eV, with 2 electrons between them for every 28 atoms, and less than 0.1 eV below a gap of about 1.7 eV, with 2 holes between them for every 28 atoms. It is a half-metal, with its gap in the minority spin.", "The crystal comes out as a metal with its U, which suits insulators: a U favours moments, and an order of charges or orbitals that would open a gap can be missed."]}}